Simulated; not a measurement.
{"material": "amorphous SiO₂/largely crystalline HfO₂ with an oxide layer of 50% Dy and 50% Pr", "family": "dipole layers between amorphous silica and largely crystalline hafnia", "design": {"dopant": "Pr", "codopant": "Dy", "share": 50}, "added_cations_1e14_per_cm2": {"Dy": 3.63, "Pr": 3.63}, "method": "Learned potentials made this structure. NEP89 quenched the two films, and PET-MAD relaxed them, and then, with every mass set to 25 u, melted the middle of the stack at 5000 K, held it at 3200 K for 4.5 ps, cooled it to 1400 K in 9 ps and then to 100 K, and relaxed it. r²SCAN in our DFT code at 500 eV (PAW, Γ point, dipole correction) then relaxed it for up to 12 steps, towards 0.12 eV/Å. Atoms tagged 0 stayed where the potentials put them, and those tagged 2 moved as one body. The undoped stacks' and crystalline oxides' values were calculated beforehand in our DFT code, with the same PAW files. A threshold shift is the vacuum step of a blank, which is the same stack with a layer of HfO₂, less this stack's. The learned potential is poor for open 4f shells, so it melted Y in place of Dy, and only the DFT relaxation tells the two apart. There Dy is trivalent, with its 4f electrons held in the core, so their levels are left out of the gap. The learned potential is poor for open 4f shells, so it melted La in place of Pr, and only the DFT relaxation tells the two apart. There Pr is trivalent, with its 4f electrons held in the core, so their levels are left out of the gap.", "check_against_measurements": "This method missed its check: for six elements, differences between mean shifts were 0.32 V off, where 0.25 was allowed and predicting no change gives 0.44. That supports a large change's direction, and not its size. The other quantities are unchecked. Measured with Dy alone, in other stacks: about −0.25 V from a 1 nm cap, of which an unknown share reached the interface (Van Elshocht et al., Journal of Vacuum Science and Technology B 27, 209, 2009). No measured shift was compared for Pr.", "limits": "There is no silicon channel, gate metal or fixed charge, and the layer was put at the interface by hand. The potentials have no explicit long-range electrostatics. PET-MAD's energies favour large dipoles more than r²SCAN's do, so it probably exaggerates differences between layers. The slab's free faces can set its gap. The melt's height is fixed by an assumed volume for each oxide, which the added thickness mostly repeats.", "note": "This is one small glass. Its step scatters from glass to glass by 0.6 to 1.2 V, depending on the layer, so only the mean of many is a prediction. A state's shares are as our DFT code divides it among the atoms, and another division would give other shares.", "caution": "Some of these results are doubtful; see the notes after them.", "zero_of_the_shifts": "The blank only adds HfO₂ to HfO₂, which should shift nothing, yet its vacuum step lies 0.26 ± 0.05 V from that of the stack with no layer, for an unknown cause. So the zero of these shifts is unsure by about that much, and those from the blank were mostly more negative than the measured ones.", "threshold_shift_of_all_cells_V": {"mean": -0.549, "standard_error": 0.068, "cells": 128, "mean_from_the_stack_with_no_layer": -0.284}, "r2SCAN": {"vacuum_step_hafnia_less_silica_eV": -0.543, "slab_gap_eV": 4.514, "highest_filled_state_shares": {"O": 0.95, "Si": 0.0, "Hf": 0.04, "Dy": 0.0, "Pr": 0.0}, "lowest_empty_state_shares": {"O": 0.68, "Si": 0.17, "Hf": 0.03, "Dy": 0.06, "Pr": 0.06}, "threshold_shift_V": -1.312, "largest_force_left_eV_per_angstrom": 0.117, "dopants": {"Dy": {"effective_coordination_number": 4.76, "oxygen_bond_angstrom": 2.227, "share_of_its_oxygens_on_Si": 0.68, "share_of_its_oxygens_on_Hf": 0.37}, "Pr": {"effective_coordination_number": 5.93, "oxygen_bond_angstrom": 2.467, "share_of_its_oxygens_on_Si": 0.5, "share_of_its_oxygens_on_Hf": 0.58}}, "Si_O_Si_bridges": 39, "oxygens_on_one_Si": 18, "O_O_bonds": 0}, "structure_from_the_learned_potentials": {"cell_angstrom": [10.5, 10.5, 29.0], "elements": "O O O O O O O O O O Si O O Si O Si O Si Si Si O O Si O Si Si O O O O O O O O O Si Si Si Si O O O O Si Si Si Si O O O O O O Si O Si Si Si O Si Si O O O Si O O O O O O O Hf O O Hf O O O Hf Hf O Hf O Hf Hf Hf Hf O Hf O O Hf O O O Hf Hf Hf O O O O O O O O O O O O Hf Hf O Hf Hf O O O Hf O O Hf O O O O O Hf O O O O O O Hf O O Hf O O O O Hf Dy Pr O O O O O Pr O O Dy Pr O O O O Pr Dy O Dy", "tags": "00000010100110011001011100111000000101111111001101010010101110101011111111121122221111221121212211222221111222121122121111112121212212212211222211111111111111111111", "positions_angstrom": [[5.554, 1.892, 6.146], [6.562, 4.452, 5.637], [10.26, 9.547, 7.583], [0.335, 1.472, 8.702], [4.855, 10.169, 7.51], [3.696, 0.195, 5.169], [9.162, 7.526, 12.582], [0.95, 10.071, 5.256], [9.015, 0.496, 12.932], [6.982, 8.707, 7.611], [5.445, 3.518, 6.44], [5.276, 8.502, 16.463], [8.471, 9.618, 19.988], [2.313, 3.588, 6.073], [0.058, 5.784, 7.848], [3.517, 7.324, 9.617], [6.602, 7.769, 14.418], [0.138, 5.9, 6.234], [1.889, 1.726, 8.305], [6.799, 8.485, 15.897], [4.656, 7.613, 8.415], [2.212, 6.622, 8.999], [2.575, 6.417, 16.284], [7.91, 3.359, 9.223], [2.177, 0.62, 5.63], [10.296, 10.442, 8.912], [4.471, 3.647, 10.733], [1.975, 10.215, 12.4], [5.078, 2.727, 16.066], [8.821, 9.131, 5.552], [3.919, 3.954, 5.982], [5.776, 3.847, 8.03], [0.394, 7.495, 5.884], [2.238, 0.575, 7.238], [6.264, 9.827, 5.37], [5.836, 0.161, 11.101], [7.304, 8.705, 5.998], [3.56, 2.288, 10.981], [0.806, 5.796, 9.284], [0.327, 5.561, 12.867], [8.789, 0.547, 9.368], [6.395, 5.361, 10.206], [3.051, 8.711, 10.383], [8.722, 2.019, 12.803], [7.601, 5.665, 6.08], [6.919, 4.729, 8.834], [8.196, 1.956, 9.999], [6.135, 9.706, 12.387], [7.612, 5.646, 7.702], [4.138, 6.404, 10.821], [9.173, 5.46, 5.633], [9.14, 2.533, 11.296], [2.057, 3.175, 7.621], [10.387, 9.056, 6.04], [0.571, 9.676, 10.11], [5.102, 0.3, 6.026], [5.08, 5.084, 11.194], [5.566, 8.991, 8.376], [1.074, 4.39, 9.977], [1.698, 9.203, 11.209], [8.54, 3.225, 14.848], [7.103, 7.134, 5.543], [5.353, 5.216, 12.776], [1.957, 2.213, 5.207], [10.464, 6.85, 11.956], [1.336, 4.87, 5.723], [5.803, 9.614, 9.846], [1.261, 7.868, 12.086], [9.804, 2.916, 13.766], [10.336, 6.607, 10.342], [2.835, 1.74, 9.61], [6.936, 1.359, 10.848], [4.943, 2.904, 18.398], [10.042, 9.415, 17.896], [8.44, 6.84, 20.18], [1.374, 7.176, 22.298], [4.897, 9.65, 19.973], [9.835, 1.435, 18.096], [8.374, 5.81, 23.774], [10.124, 4.51, 23.403], [4.877, 1.926, 22.301], [4.877, 5.807, 23.77], [10.122, 5.409, 19.623], [8.332, 1.685, 20.142], [9.512, 0.231, 16.322], [8.344, 8.085, 18.603], [6.622, 9.759, 23.4], [6.627, 4.514, 23.401], [9.843, 4.157, 17.922], [6.663, 0.271, 19.746], [6.623, 8.287, 22.008], [1.35, 4.386, 19.673], [1.374, 1.925, 22.302], [1.445, 6.919, 20.051], [1.373, 8.616, 23.823], [8.372, 0.557, 23.778], [4.936, 8.196, 18.551], [10.157, 0.296, 19.732], [10.122, 9.761, 23.401], [3.125, 3.036, 22.017], [10.125, 3.037, 22.015], [8.371, 8.616, 23.82], [4.878, 3.367, 23.828], [6.582, 6.848, 18.397], [3.051, 6.682, 17.898], [4.692, 6.886, 20.12], [8.363, 4.315, 19.934], [4.871, 0.557, 23.773], [10.124, 8.286, 22.011], [3.124, 8.288, 22.011], [3.134, 9.216, 18.216], [8.374, 7.175, 22.296], [3.118, 5.392, 19.65], [0.774, 0.911, 15.834], [4.873, 7.175, 22.296], [3.126, 4.51, 23.403], [1.426, 1.581, 20.014], [1.375, 5.806, 23.772], [10.125, 6.865, 18.127], [6.62, 5.403, 19.739], [3.818, 6.307, 15.25], [3.768, 9.944, 14.732], [1.363, 8.17, 18.424], [3.356, 4.081, 18.018], [8.375, 3.368, 23.828], [1.296, 9.588, 19.843], [10.122, 5.758, 21.816], [6.594, 1.493, 18.114], [8.374, 1.924, 22.303], [4.868, 1.674, 20.14], [1.374, 3.364, 23.831], [3.117, 0.509, 21.817], [3.601, 1.298, 17.902], [3.124, 5.76, 21.817], [10.12, 0.508, 21.818], [3.132, 0.283, 19.656], [4.874, 8.615, 23.824], [6.622, 0.509, 21.817], [8.303, 2.896, 18.403], [8.087, 7.721, 16.528], [1.371, 0.556, 23.775], [6.626, 5.759, 21.813], [6.627, 3.038, 22.014], [3.123, 9.762, 23.401], [8.128, 9.154, 13.383], [4.509, 8.191, 13.535], [7.454, 2.648, 13.673], [8.58, 2.214, 16.099], [6.628, 4.093, 18.04], [9.908, 9.221, 14.975], [1.638, 7.805, 16.092], [5.618, 4.658, 15.035], [1.46, 5.236, 16.18], [6.704, 9.343, 18.279], [0.691, 3.657, 11.898], [9.958, 6.488, 15.582], [8.207, 4.741, 15.205], [4.896, 4.334, 19.964], [7.267, 10.053, 15.582], [2.508, 2.658, 12.123], [1.367, 2.967, 17.628], [1.543, 9.888, 14.516], [4.497, 1.011, 11.375], [5.036, 0.532, 16.212]]}, "structure_after_r2SCAN": {"cell_angstrom": [10.5, 10.5, 29.0], "elements": "O O O O O O O O O O Si O O Si O Si O Si Si Si O O Si O Si Si O O O O O O O O O Si Si Si Si O O O O Si Si Si Si O O O O O O Si O Si Si Si O Si Si O O O Si O O O O O O O Hf O O Hf O O O Hf Hf O Hf O Hf Hf Hf Hf O Hf O O Hf O O O Hf Hf Hf O O O O O O O O O O O O Hf Hf O Hf Hf O O O Hf O O Hf O O O O O Hf O O O O O O Hf O O Hf O O O O Hf Dy Pr O O O O O Pr O O Dy Pr O O O O Pr Dy O Dy", "tags": "00000010100110011001011100111000000101111111001101010010101110101011111111121122221111221121212211222221111222121122121111112121212212212211222211111111111111111111", "positions_angstrom": [[5.554, 1.892, 6.146], [6.562, 4.452, 5.637], [10.26, 9.547, 7.583], [0.335, 1.472, 8.702], [4.855, 10.169, 7.51], [3.696, 0.195, 5.169], [9.244, 7.161, 12.538], [0.95, 10.071, 5.256], [9.112, 0.33, 12.8], [6.982, 8.707, 7.611], [5.445, 3.518, 6.44], [5.226, 8.087, 15.888], [8.377, 9.186, 19.47], [2.313, 3.588, 6.073], [0.058, 5.784, 7.848], [3.522, 7.26, 9.565], [6.706, 7.486, 13.986], [0.138, 5.9, 6.234], [1.889, 1.726, 8.305], [6.807, 8.176, 15.488], [4.656, 7.613, 8.415], [2.349, 6.406, 8.888], [2.448, 5.954, 15.848], [7.903, 3.365, 9.203], [2.177, 0.62, 5.63], [10.296, 10.442, 8.912], [4.515, 3.647, 10.576], [1.907, 10.444, 12.104], [4.995, 2.319, 15.614], [8.821, 9.131, 5.552], [3.919, 3.954, 5.982], [5.776, 3.847, 8.03], [0.394, 7.495, 5.884], [2.238, 0.575, 7.238], [6.264, 9.827, 5.37], [5.87, 0.147, 11.087], [7.304, 8.705, 5.998], [3.625, 2.295, 10.929], [0.897, 5.706, 9.228], [0.671, 5.528, 12.762], [8.76, 0.523, 9.234], [6.416, 5.408, 10.182], [2.954, 8.632, 10.26], [8.781, 1.839, 12.582], [7.601, 5.665, 6.08], [6.919, 4.729, 8.834], [8.216, 1.927, 9.898], [6.166, 9.671, 12.323], [7.612, 5.646, 7.702], [4.147, 6.408, 10.833], [9.173, 5.46, 5.633], [9.27, 2.394, 11.123], [2.057, 3.175, 7.621], [10.387, 9.056, 6.04], [0.474, 9.585, 10.068], [5.102, 0.3, 6.026], [5.099, 5.052, 11.132], [5.566, 8.991, 8.376], [1.025, 4.293, 9.934], [1.687, 9.257, 11.099], [8.498, 3.031, 14.588], [7.103, 7.134, 5.543], [5.372, 5.142, 12.694], [1.957, 2.213, 5.207], [10.656, 6.795, 11.904], [1.336, 4.87, 5.723], [5.808, 9.608, 9.828], [1.254, 8.031, 12.166], [9.819, 2.792, 13.579], [10.605, 6.668, 10.295], [2.835, 1.725, 9.604], [7.008, 1.318, 10.811], [4.843, 2.464, 17.91], [9.991, 9.033, 17.42], [8.324, 6.391, 19.651], [1.289, 6.717, 21.766], [4.827, 9.196, 19.43], [9.761, 1.047, 17.638], [8.288, 5.352, 23.242], [10.039, 4.052, 22.87], [4.791, 1.468, 21.769], [4.791, 5.349, 23.238], [10.036, 4.97, 19.1], [8.236, 1.239, 19.631], [9.445, -0.089, 15.887], [8.284, 7.665, 18.111], [6.537, 9.301, 22.868], [6.541, 4.056, 22.869], [9.757, 3.727, 17.46], [6.581, -0.174, 19.215], [6.537, 7.829, 21.476], [1.272, 3.95, 19.158], [1.288, 1.467, 21.77], [1.361, 6.471, 19.547], [1.287, 8.157, 23.291], [8.287, 0.099, 23.245], [4.84, 7.761, 18.018], [10.094, -0.14, 19.222], [10.037, 9.303, 22.869], [3.04, 2.578, 21.484], [10.039, 2.579, 21.482], [8.286, 8.158, 23.288], [4.792, 2.909, 23.295], [6.485, 6.414, 17.819], [2.953, 6.252, 17.432], [4.634, 6.441, 19.581], [8.241, 3.89, 19.433], [4.785, 0.099, 23.24], [10.039, 7.828, 21.479], [3.039, 7.83, 21.478], [3.05, 8.788, 17.69], [8.288, 6.717, 21.763], [3.032, 4.943, 19.147], [0.684, 0.677, 15.408], [4.788, 6.717, 21.764], [3.04, 4.052, 22.871], [1.355, 1.139, 19.476], [1.289, 5.348, 23.239], [10.048, 6.467, 17.638], [6.512, 4.992, 19.204], [3.75, 5.861, 14.892], [3.654, 9.579, 14.346], [1.279, 7.739, 17.938], [3.303, 3.684, 17.484], [8.29, 2.91, 23.295], [1.229, 9.141, 19.358], [10.036, 5.3, 21.283], [6.504, 1.074, 17.614], [8.289, 1.466, 21.77], [4.772, 1.214, 19.621], [1.288, 2.906, 23.298], [3.031, 0.051, 21.284], [3.511, 0.877, 17.38], [3.039, 5.302, 21.284], [10.034, 0.05, 21.285], [3.045, -0.158, 19.127], [4.788, 8.157, 23.292], [6.536, 0.051, 21.284], [8.207, 2.483, 17.93], [8.075, 7.376, 16.073], [1.286, 0.098, 23.243], [6.54, 5.301, 21.281], [6.541, 2.579, 21.481], [3.037, 9.304, 22.869], [8.152, 8.938, 13.049], [4.527, 7.661, 13.402], [7.475, 2.475, 13.363], [8.467, 1.918, 15.737], [6.514, 3.694, 17.488], [9.897, 8.894, 14.611], [1.57, 7.366, 15.633], [5.624, 4.34, 14.942], [1.336, 4.789, 15.727], [6.623, 8.91, 17.708], [0.784, 3.551, 11.884], [9.918, 6.294, 15.033], [8.136, 4.529, 14.945], [4.816, 3.881, 19.467], [7.282, 9.743, 15.185], [2.667, 2.739, 12.118], [1.277, 2.576, 17.108], [1.51, 9.662, 14.103], [4.562, 1.039, 11.321], [4.963, 0.171, 15.707]]}, "notes_on_the_results": {"known_limit": "Where our DFT code holds a lanthanide's 4f shell in the core, it uses pslibrary's PAW files with an added f projector. That projector was set by agreement with VASP, so a repeat in VASP isn't wholly independent. "}, "run_times": ["melt and quench of 2 cells with the learned potential PET-MAD, 64 runs (164 atoms): 3,172 to 6,674 s each on 4 vCPUs (AMD EPYC, Intel Xeon).", "r²SCAN relaxation in our DFT code, 128 runs (164 atoms): 151 to 1,107 s each on 16 vCPUs (AMD EPYC, Intel Xeon).", "HSE06 single point in our DFT code, 4 runs (164 atoms): 592 to 872 s each on 16 vCPUs (AMD EPYC, Intel Xeon)."]}